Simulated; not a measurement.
{"formula": "BaTe4Cl6", "space_group": "P-1", "property": "Bader charges", "method": {"name": "r²SCAN+rVV10, with Bader's analysis of the density", "program": "our DFT code", "known_error": "In our tests on over 100 crystals, our DFT code's and VASP's mean charges of an element differed by 0.01 e in the median, and by about 0.3 e at most, in perchlorates, where our DFT code's match a calculation with all the electrons."}, "notes": ["Sites are numbered by element in the order of the structure's list, and are given only where an element's atoms differ by 0.05 e or more.", "A Bader charge is not an oxidation state: in a salt it's usually smaller, and in an alloy it also counts how the atoms share the space.", "Our own script averages the atoms' charges, and gives any maximum of the density on a bond between two like atoms of a non-metal or metalloid to those atoms.", "The values leave out spin–orbit coupling.", "The remaining notes are on the crystal's structure and ground state.", "The gap of a halide in r²SCAN+rVV10 is typically 25 to 35% too narrow, by our tests."], "caution": "The crystal's structure or ground state is in some doubt; see the notes after the results.", "values": {"mean_charges_e": {"Ba": 1.64, "Te": 0.55, "Cl": -0.64}, "charges_of_unlike_sites_e": {"Te1": 0.88, "Te2": 0.22, "Cl1": -0.65, "Cl2": -0.7, "Cl3": -0.57}, "mean_basin_volumes_Å3": {"Ba": 28.0, "Te": 31.5, "Cl": 32.6}}, "structure": {"cell": {"a": 6.188, "b": 7.924, "c": 8.524, "alpha": 67.62, "beta": 71.32, "gamma": 79.96}, "sites": [["Ba", "1a", 0, 0, 0], ["Te", "2i", 0.2354, 0.6709, 0.4885], ["Te", "2i", 0.4262, 0.3927, 0.3487], ["Cl", "2i", 0.0187, 0.5785, 0.1994], ["Cl", "2i", 0.1747, 0.9356, 0.6589], ["Cl", "2i", 0.4173, 0.911, 0.2029]], "relaxed_in": "r²SCAN+rVV10", "starting_structure": "a calculated one from the Alexandria database"}, "ground_state": {"method": "r²SCAN+rVV10", "program": "our DFT code", "energy_above_hull_meV_per_atom": 113, "magnetic_order": "none"}, "notes_on_the_results": {"notes": ["The basins leave out 4% of the cell, where the density is under 0.001 electrons per bohr³.", "The remaining notes are on the crystal's structure and ground state.", "The crystal's relaxation moved far from the starting structure."]}, "run_times": {"this_property": ["Our DFT code, r²SCAN+rVV10 single point with Bader charges (11 atoms, 112 k-points): 22 s on 16 vCPUs (Intel Xeon)."]}}